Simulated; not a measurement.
{"film": "amorphous In–Ga–Zn oxide (In:Ga:Zn = 3:2:1)", "defect": "an oxygen vacancy", "method": "Plane-wave PAW DFT in VASP 6.6.1, with the potentials In_d, Ga_d_GW, Zn, O and H, at 450 eV, in a periodic amorphous cell of about 72 metal atoms, made self-consistent at the one k-point (¼, ¼, ¼). Each run begins with a rough one in PBEsol, which in a charged cell gives a BRMIX warning, as it starts from neutral atoms. Every run is a single point at a structure that r²SCAN relaxed in our DFT code, in a cell that a learned potential had quenched. A defect's structure is a minimum from a search about one site. It needn't be the lowest there, nor its charge the stable one. The cell has one defect for about 100 O, and a uniform background cancels any charge. Its O are matched to the perfect film's by the least movement, which also names any vacant site, and a distance from the defect is from the nearest of that site and its H. The O K edge is the absorption of X-rays by one O's 1s electron, in the dipole approximation, as the mean of three polarisations. The cell is made self-consistent, without spin, with a whole 1s electron or half of one taken from that O and from the cell, in the meta-GGA r²SCAN or LAK. With that density held, the empty levels are found at four special k-points. A line's energy is its level, plus the cost in total energy of the whole hole in the same functional, plus one constant for each method, which puts crystalline ZnO's highest peak at 537.6 eV, the median of seven published spectra, which span 1.1 eV. Lines are Gaussians, 1 eV wide at half height, and there are no vibrations or excitations of a second electron. Everything is for 528 to 548 eV. The edge is where the cross-section first reaches 0.25 Mb, the mean energy is weighted by it, and a peak is a maximum that stands out by 3% of the highest. An initial-state shift is the depth of r²SCAN's 1s level with no hole, less the mean in the perfect cell. For that, the levels of the half of the atoms that lie furthest from the defect are aligned with the perfect cell's. The O is the hydroxyl's, or at a vacancy the one within 4 Å whose level the vacancy changes most, up or down. It's compared with the O at the same site of the perfect film. A film's spectrum would be the mean over all its O. In, Ga and Zn count as bonded to O within 2.65, 2.35 and 2.5 Å, and to H within 2.45, 2.2 and 2.25, and H to O within 1.3.", "film's_making": "The film is modelled by 8 cubic, periodic and stoichiometric cells of 174 atoms, with no surface and no hydrogen of their own. A learned potential cooled each from a melt, at 10 K/ps from 1,900 to 700 K, at no pressure. r²SCAN relaxed the cells to zero pressure, though a cube keeps a shear stress of about 1 GPa, and aged them: it put a vacancy (neutral, and +2) or a proton at each O, or a hydride beside each metal atom, relaxed, undid that and relaxed again, and kept any form that was over 0.04 eV lower with no O–O or metal–metal bond. A wider search can still find lower ones. A sputtered or ALD film isn't made so, and its structure may differ.", "known_errors": "At three sites in r²SCAN with a whole hole, a 3×3×3 mesh in place of the four k-points changed the cross-section by 1% on average, and moved the edge and peaks by at most 0.1 eV, though a faint peak can come or go. No larger cell was tried, and no second code has repeated a spectrum.", "lab_check": "Six measured peaks of crystalline β-Ga₂O₃, In₂O₃ and Mg(OH)₂ were compared with our nearest ones. On the scale that we had fixed beforehand, from the highest peaks of ZnO and MgO, r²SCAN's with a whole hole were 1.0 eV off on average, or 30% of the peaks' spacing, which misses our bar of 15%. That matched different peaks of MgO, so after seeing the spectra we set the scale here on ZnO alone. On it the miss is 0.5 eV (15%) with a whole hole in either functional, which is no fresh test. Half a hole does as well on the oxides, but gives no separate first peak in the hydroxide. The heights weren't checked, and we found no measured spectrum of a film like these or of a defect.", "series": "O K edges: oxygen vacancies in amorphous In–Ga–Zn oxide (In:Ga:Zn = 3:2:1)", "cell": {"name": "cell 2, site 109", "atoms_with_no_defect": "In36 Ga24 Zn12 O102", "side_Å": 13.08, "film's_density_g/cm³": 6.15}, "charge": "0", "metals_about_the_vacant_site_in_the_perfect_film": "In3Ga", "atoms_within_4_Å_of_the_defect_or_described_below,_by_their_numbers_in_this_cell,_xyz_in_Å": "the vacant site: 0.00 0.00 0.00; In 13: -1.07 0.27 0.91; Ga 37: 1.04 1.63 -0.72; In 21: -0.83 -0.60 -2.09; O 113: 0.24 -1.63 1.75; O 125: 1.36 1.60 1.35; O 126: 2.44 0.26 -0.65; In 26: 2.16 -1.19 0.87; O 152: 0.27 1.18 -2.39; O 99: -0.41 2.82 -0.12; O 119: -1.24 -2.39 -1.07; O 77: -2.58 0.63 -1.65; O 135: 0.90 -1.67 -2.71; O 158: -3.15 -0.48 0.92; O 144: -1.35 1.62 2.57; Zn 69: -0.91 -3.06 0.98; Zn 64: 0.06 2.97 1.82; In 35: 0.79 -3.33 -1.52; O 132: 2.30 -3.10 0.02; O 109: 2.22 3.04 -1.18; Ga 53: 2.88 1.44 2.29", "about_this_form": ["In r²SCAN this form's highest filled level lies over the conduction edge or within 0.3 eV of it, so in a larger cell the band may take its electrons."], "O": "atom 113", "is": "the most changed O within 4 Å", "neighbours_(and_how_many_O_each_metal_has)": "Zn at 1.99 Å (4 O), In at 2.16 Å (5 O), In at 2.17 Å (6 O), In at 2.46 Å (3 O)", "from_the_defect_Å": 2.4, "in_the_perfect_film": "Zn at 1.94 Å (4 O), In at 2.09 Å (5 O), In at 2.10 Å (5 O)", "moved_from_there_Å": 0.77, "initial-state_shift_in_r²SCAN_eV": 0.51, "of_which_the_change_from_the_perfect_film_eV": 0.8, "absorption_in_the_perfect_film": {"cross-section_in_Mb_at_every_0.5_eV_from_528_eV": {"r²SCAN, whole hole": "0.00 0.00 0.00 0.00 0.01 0.04 0.13 0.30 0.50 0.75 1.00 1.03 0.88 0.71 0.68 0.71 0.67 0.57 0.59 0.63 0.65 0.63 0.56 0.53 0.52 0.50 0.48 0.44 0.39 0.36 0.34 0.33 0.34 0.37 0.36 0.32 0.29 0.30 0.34 0.38 0.38", "r²SCAN, half a hole": "0.00 0.00 0.00 0.01 0.03 0.09 0.19 0.31 0.47 0.69 0.85 0.97 1.01 0.96 0.91 0.85 0.75 0.72 0.71 0.72 0.81 0.77 0.68 0.66 0.70 0.71 0.63 0.53 0.49 0.43 0.38 0.39 0.43 0.42 0.38 0.33 0.33 0.36 0.39 0.38 0.41", "LAK, whole hole": "0.00 0.00 0.00 0.00 0.01 0.05 0.15 0.32 0.51 0.78 1.03 1.01 0.86 0.72 0.68 0.69 0.63 0.53 0.54 0.60 0.63 0.59 0.53 0.50 0.50 0.49 0.47 0.44 0.38 0.35 0.34 0.33 0.33 0.36 0.35 0.31 0.28 0.29 0.33 0.37 0.38"}, "peaks_in_eV_(and_Mb)": {"r²SCAN, whole hole": "533.3 (1.05), 535.5 (0.72), 538.0 (0.65), 544.6 (0.37)", "r²SCAN, half a hole": "533.9 (1.02), 538.1 (0.81), 540.3 (0.71), 544.2 (0.43)", "LAK, whole hole": "533.2 (1.05), 538.0 (0.63), 544.6 (0.36)"}, "edge_eV": {"r²SCAN, whole hole": 531.37, "r²SCAN, half a hole": 531.25, "LAK, whole hole": 531.31}, "mean_energy_eV": {"r²SCAN, whole hole": 538.21, "r²SCAN, half a hole": 538.33, "LAK, whole hole": 538.15}}, "absorption_with_the_defect": {"cross-section_in_Mb_at_every_0.5_eV_from_528_eV": {"r²SCAN, whole hole": "0.00 0.00 0.00 0.00 0.00 0.04 0.15 0.32 0.54 0.76 1.06 1.31 1.16 0.94 0.82 0.67 0.57 0.53 0.53 0.54 0.53 0.55 0.53 0.46 0.41 0.38 0.35 0.33 0.30 0.27 0.28 0.28 0.31 0.33 0.31 0.32 0.38 0.45 0.47 0.47 0.50", "r²SCAN, half a hole": "0.00 0.00 0.00 0.01 0.05 0.13 0.23 0.37 0.52 0.76 1.10 1.31 1.31 1.23 1.13 0.89 0.73 0.70 0.68 0.62 0.65 0.71 0.66 0.57 0.54 0.50 0.46 0.39 0.34 0.32 0.31 0.33 0.35 0.34 0.33 0.37 0.45 0.49 0.50 0.51 0.55", "LAK, whole hole": "0.00 0.00 0.00 0.00 0.01 0.05 0.18 0.35 0.57 0.80 1.13 1.32 1.11 0.89 0.75 0.60 0.52 0.51 0.51 0.50 0.50 0.53 0.50 0.44 0.39 0.36 0.34 0.33 0.29 0.26 0.27 0.29 0.30 0.32 0.31 0.32 0.39 0.46 0.47 0.46 0.50"}, "peaks_in_eV_(and_Mb)": {"r²SCAN, whole hole": "533.5 (1.31)", "r²SCAN, half a hole": "533.7 (1.33), 538.5 (0.71)", "LAK, whole hole": "533.4 (1.32)"}, "edge_eV": {"r²SCAN, whole hole": 531.31, "r²SCAN, half a hole": 531.08, "LAK, whole hole": 531.23}, "mean_energy_eV": {"r²SCAN, whole hole": 538.04, "r²SCAN, half a hole": 537.99, "LAK, whole hole": 538.0}}, "change_from_the_perfect_film_eV": {"edge": {"r²SCAN, whole hole": -0.06, "r²SCAN, half a hole": -0.17, "LAK, whole hole": -0.08}, "mean energy": {"r²SCAN, whole hole": -0.17, "r²SCAN, half a hole": -0.34, "LAK, whole hole": -0.14}}, "run_times": ["r²SCAN ground state, with core levels and field gradients, in VASP, 2 runs (173 to 174 atoms): 671 to 953 s each on 16 vCPUs (Intel Xeon).", "r²SCAN single point with a core hole, and its absorption at that density, in VASP, 2 runs (173 to 174 atoms): 3,281 to 6,394 s each on 16 vCPUs (AMD EPYC, Intel Xeon).", "r²SCAN single point with half a core hole, and its absorption at that density, in VASP, 2 runs (173 to 174 atoms): 2,025 to 2,382 s each on 16 vCPUs (AMD EPYC, Intel Xeon).", "LAK single point with a core hole, and its absorption at that density, in VASP, 2 runs (173 to 174 atoms): 1,989 to 2,737 s each on 16 vCPUs (AMD EPYC, Intel Xeon).", "LAK ground state, with core levels and field gradients, in VASP, 2 runs (173 to 174 atoms): 728 to 831 s each on 16 vCPUs (AMD EPYC, Intel Xeon)."]}